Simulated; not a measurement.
{"formula": "SiC", "crystal": "4H-SiC", "space_group": "P6_3mc", "property": "how much a point defect lowers the lattice thermal conductivity", "of": {"defect": "N between the atoms", "charge": -1, "unpaired_electrons": 0, "masses_amu": {"N": 14.0}, "1e20_per_cm3_as_percent_of_the_atoms": 0.1}, "series": ["Defects between the atoms in 4H-SiC, at a charge of −1, as scatterers of heat", "N between the atoms in 4H-SiC, at each charge, as a scatterer of heat", "N between the atoms in different crystals, at a charge of −1, as a scatterer of heat"], "method": {"programs": "VASP 6.6.1 for the forces, phono3py 4.13 for three-phonon scattering and the Boltzmann equation, FourPhonon 1.3 for four-phonon scattering, and our own scripts for the sum over the three lowest branches, isotope scattering (by Tamura's formula), relaxations, force constants and T-matrix", "steps": ["The defect's spin and starting structure were taken from a separate search of ours in VASP, among several structures. By that search's energies in r²SCAN, set against HSE06's band edges, this is its stable charge for Fermi levels from 2.24 to 3.14 eV above the valence-band top, in a gap of 3.14 eV.", "It was relaxed in r²SCAN in supercells of 72 and 256 sites, and from r²SCAN's structure in HSE06 and in PBEsol in 72, each at that method's own lattice constants, in a uniform background charge. Since one k-point can distort a defect in the small supercell, r²SCAN relaxed it there with 3 symmetric ones, and the force that one alone then leaves was taken out of the other two methods' relaxations. Its distances and stretching constants are given for the large supercell in r²SCAN, and for the small one in the other two.", "In each of those, force constants were calculated for the guest and its first neighbours, and for any far-moved or spin-bearing atoms and their neighbours, by moves of ±0.02 Å, with symmetry used for equivalent atoms. In r²SCAN's small supercell that was done for the nearest 14 atoms, out to about the second neighbours, and every method takes the outer ones' part from there. HSE06 and PBEsol take the change from the small supercell to the large one from r²SCAN. Further out, to about 8 Å, the change in the force constants comes from the defect's strain and the pure crystal's third-order constants.", "Each phonon's rate of scattering is the T-matrix's, which holds to all orders for one defect in an endless crystal (after Mingo and others, 2010). It's averaged over the defect's orientations, multiplied by the concentration, and added to the phonon's other rates. A rate that is given for a frequency is a weighted mean over the phonons within about 12% of it, each scaled to it as the fourth power (or within about 20% and as the square, for the pure crystal's). So near a sharp resonance it can be far from the rate at that very frequency. Mass and bonds interfere, so their separate parts don't add up to the whole. A resonance here is a frequency at which one scattering channel's phase shift rises through an odd multiple of π/2, where that channel scatters as strongly as it can. It may be sharp or very broad, and is counted only if the shift goes on by at least 0.1π before it falls back. The shifts are found with the crystal's spectrum smoothed over about 0.2% of its highest frequency, so a resonance that needs a sharper feature of that spectrum, such as a flat band's edge, isn't counted. In 200 tests on coarser grids of frequencies and wavevectors, 96% gave the same result within 3%. In the others the lowest resonance moved by up to 60%, or was found on only one grid.", "The pure crystal was relaxed in each method, at 0 K and with no thermal expansion. HSE06's was relaxed in r²SCAN with the hybrid's change in the forces and stress added, as found in a supercell of 72 atoms.", "Its harmonic force constants come from moving each atom by ±0.02 Å, in r²SCAN in a supercell of 256 atoms. HSE06's and PBEsol's are those, plus the method's own difference from r²SCAN in 72 atoms. Each supercell has one k-point, away from Γ, and a cutoff of 420 eV. The dipoles' long-range part has VASP's Born charges in PBEsol, and the electronic permittivity in r²SCAN from our DFT code. It's multiplied by 1.02 in HSE06 and 0.92 in PBEsol, as fitted to their distant force constants.", "Its third- and fourth-order constants were fitted to the forces in small, randomly shaken supercells, in r²SCAN and in PBEsol. HSE06 has no fit of its own. It takes r²SCAN's, with the third order multiplied by 1.03, the ratio of the two methods' cubic forces in one shaken supercell.", "The conductivity is the lattice's alone, with three-phonon, four-phonon and natural isotope scattering, and is a mean over directions unless one is named. Relaxation times were summed over a mesh of 3,703 wavevectors, except in the three lowest branches, which our own script summed over 6,000 distinct ones that crowd towards Γ. There the three- and four-phonon rates are interpolated, with the three-phonon ones near Γ calculated on meshes two and four times as fine. For longer waves than were calculated, both are taken to fall as the square of the frequency. What the full solution of the Boltzmann equation adds to the relaxation times' result was taken from a mesh of 1,125 wavevectors, and the tunnelling between branches was added."], "known_error": "This method missed our pass mark against measurements at 300 K. For 11 impurities that give few free carriers, r²SCAN's added thermal resistivity is typically off by a factor of 1.6, either way, where the mark was 1.5. The worst three are off by 2.5 to 3, and the conductivity itself typically by 22%. Of 21 pairs of their samples that differ clearly, 15 are in the right order. A twelfth impurity gave no result. No interstitial is in that check. It's much worse for dopants that give free carriers. For five in Si, 3C-SiC and GaN, the measured added resistivity is typically four times r²SCAN's, and can be far more, probably because the carriers' own scattering is left out. So these values aren't those of a crystal with that many free carriers. The change in the force constants is cut off beyond the nearest atoms, in every method alike. Against r²SCAN's own forces for a frozen sound wave, on ten dopants, that put the bonds' part of the scattering off by about 10% in the middle of the acoustic band, and by a typical factor of 1.5 (2.7 at worst) at the lowest frequencies tested, either way. Against published calculations of 12 defects, r²SCAN's added resistivity is within 40% for nine. For three shallow dopants it's about two to four times smaller than theirs, which we haven't explained."}, "results": {"r²SCAN": {"mean_conductivity_at_300_K_without_free_carriers_W_per_m_K": {"pure": 412, "1e17 per cm³": 411, "1e18 per cm³": 398, "1e19 per cm³": 328, "1e20 per cm³": 178, "1e21 per cm³": 65.4}, "defects_per_cm3_that_lower_it_by": {"a tenth": 3.6e+18, "half": 6.6e+19}, "with_1e20_defects_per_cm3": {"fall_at_300_K_percent": 57, "added_thermal_resistivity_at_300_K_m_K_per_kW": 3.2, "conductivity_at_300_K_with_part_of_the_scattering_W_per_m_K": {"the change of the bonds alone, as if the guest had no mass": 192}, "other_conductivities_W_per_m_K": {"across c, at 300 K": {"pure": 438, "with_defects": 180}, "along c, at 300 K": {"pure": 360, "with_defects": 173}, "at 200 K": {"pure": 898, "with_defects": 292}, "at 400 K": {"pure": 260, "with_defects": 132}, "at 600 K": {"pure": 150, "with_defects": 91.0}, "with boundaries that limit free paths to 20 nm, at 300 K": {"pure": 32.1, "with_defects": 25.1}, "with boundaries that limit free paths to 100 nm, at 300 K": {"pure": 93.8, "with_defects": 53.2}, "with boundaries that limit free paths to 1000 nm, at 300 K": {"pure": 233, "with_defects": 91.7}}, "below_which_half_of_the_heat_is_carried_by_relaxation_times_at_300_K": {"frequency_THz": {"pure": 5.1}, "free_path_nm": {"pure": 700}}, "mean_scattering_rates_of_phonons_at_300_K_per_ns": {"2 THz": {"by_the_defects": 0.53, "by_their_bonds_alone": 0.48, "in_the_pure_crystal": 1.9}, "3 THz": {"by_the_defects": 4.1, "by_their_bonds_alone": 3.3, "in_the_pure_crystal": 6.6}, "4 THz": {"by_the_defects": 37, "by_their_bonds_alone": 20, "in_the_pure_crystal": 6.6}, "6 THz": {"by_the_defects": 67, "by_their_bonds_alone": 110, "in_the_pure_crystal": 22}, "8 THz": {"by_the_defects": 110, "by_their_bonds_alone": 78, "in_the_pure_crystal": 30}, "12 THz": {"by_the_defects": 93, "by_their_bonds_alone": 89, "in_the_pure_crystal": 100}}}, "lowest_resonance": {"frequency_THz": 4.9}, "the_guest's_neighbours": [{"to": "1 C", "distance_Å": 1.45, "stretching_constant_eV_per_Å2": 25.2}, {"to": "1 Si", "distance_Å": 1.64, "stretching_constant_eV_per_Å2": 29.4}, {"to": "1 Si", "distance_Å": 1.93, "stretching_constant_eV_per_Å2": 1.2}, {"to": "1 Si", "stretching_constant_eV_per_Å2": 0.5}, {"to": "1 C", "distance_Å": 2.36, "stretching_constant_eV_per_Å2": 7.5}, {"to": "1 Si", "distance_Å": 2.47, "stretching_constant_eV_per_Å2": 1.9}], "principal_stiffnesses_against_moving_that_atom_alone_eV_per_Å2": {"N": [6.6, 22.7, 60.4]}}, "HSE06": {"mean_conductivity_at_300_K_without_free_carriers_W_per_m_K": {"pure": 454, "1e17 per cm³": 451, "1e18 per cm³": 430, "1e19 per cm³": 341, "1e20 per cm³": 170, "1e21 per cm³": 54.4}, "defects_per_cm3_that_lower_it_by": {"a tenth": 2.3e+18, "half": 4.7e+19}, "with_1e20_defects_per_cm3": {"fall_at_300_K_percent": 63, "added_thermal_resistivity_at_300_K_m_K_per_kW": 3.7, "conductivity_at_300_K_with_part_of_the_scattering_W_per_m_K": {"the change of the bonds alone, as if the guest had no mass": 179}, "other_conductivities_W_per_m_K": {"across c, at 300 K": {"pure": 482, "with_defects": 172}, "along c, at 300 K": {"pure": 396, "with_defects": 166}, "at 200 K": {"pure": 973, "with_defects": 254}, "at 400 K": {"pure": 287, "with_defects": 131}, "at 600 K": {"pure": 165, "with_defects": 93.4}, "with boundaries that limit free paths to 20 nm, at 300 K": {"pure": 33.0, "with_defects": 25.9}, "with boundaries that limit free paths to 100 nm, at 300 K": {"pure": 98.2, "with_defects": 55.6}, "with boundaries that limit free paths to 1000 nm, at 300 K": {"pure": 251, "with_defects": 92.2}}, "below_which_half_of_the_heat_is_carried_by_relaxation_times_at_300_K": {"frequency_THz": {"pure": 5.1}, "free_path_nm": {"pure": 820}}, "mean_scattering_rates_of_phonons_at_300_K_per_ns": {"2 THz": {"by_their_bonds_alone": 0.99, "in_the_pure_crystal": 1.8}, "3 THz": {"by_the_defects": 14, "by_their_bonds_alone": 8.6, "in_the_pure_crystal": 6.0}, "4 THz": {"by_the_defects": 250, "by_their_bonds_alone": 91, "in_the_pure_crystal": 5.9}, "6 THz": {"by_the_defects": 48, "by_their_bonds_alone": 64, "in_the_pure_crystal": 20}, "8 THz": {"by_the_defects": 110, "by_their_bonds_alone": 79, "in_the_pure_crystal": 30}, "12 THz": {"by_the_defects": 92, "by_their_bonds_alone": 91, "in_the_pure_crystal": 91}}}, "lowest_resonance": {"frequency_THz": 4.1}, "the_guest's_neighbours": [{"to": "1 C", "distance_Å": 1.44, "stretching_constant_eV_per_Å2": 28.2}, {"to": "1 Si", "distance_Å": 1.64, "stretching_constant_eV_per_Å2": 30.8}, {"to": "1 Si"}, {"to": "1 Si", "stretching_constant_eV_per_Å2": 0.8}, {"to": "1 C", "distance_Å": 2.34, "stretching_constant_eV_per_Å2": 7.7}, {"to": "1 Si", "distance_Å": 2.44, "stretching_constant_eV_per_Å2": 1.8}], "principal_stiffnesses_against_moving_that_atom_alone_eV_per_Å2": {"N": [6.1, 24.1, 63.2]}}, "PBEsol": {"mean_conductivity_at_300_K_without_free_carriers_W_per_m_K": {"pure": 415, "1e17 per cm³": 412, "1e18 per cm³": 392, "1e19 per cm³": 310, "1e20 per cm³": 153, "1e21 per cm³": 48.7}, "defects_per_cm3_that_lower_it_by": {"a tenth": 2.2e+18, "half": 4.6e+19}, "with_1e20_defects_per_cm3": {"fall_at_300_K_percent": 63, "added_thermal_resistivity_at_300_K_m_K_per_kW": 4.1, "conductivity_at_300_K_with_part_of_the_scattering_W_per_m_K": {"the change of the bonds alone, as if the guest had no mass": 160}, "other_conductivities_W_per_m_K": {"across c, at 300 K": {"pure": 440, "with_defects": 154}, "along c, at 300 K": {"pure": 363, "with_defects": 151}, "at 200 K": {"pure": 888, "with_defects": 226}, "at 400 K": {"pure": 262, "with_defects": 119}, "at 600 K": {"pure": 151, "with_defects": 84.8}, "with boundaries that limit free paths to 20 nm, at 300 K": {"pure": 31.6, "with_defects": 24.9}, "with boundaries that limit free paths to 100 nm, at 300 K": {"pure": 92.0, "with_defects": 52.6}, "with boundaries that limit free paths to 1000 nm, at 300 K": {"pure": 230, "with_defects": 86.2}}, "below_which_half_of_the_heat_is_carried_by_relaxation_times_at_300_K": {"frequency_THz": {"pure": 4.9}, "free_path_nm": {"pure": 850}}, "mean_scattering_rates_of_phonons_at_300_K_per_ns": {"2 THz": {"by_the_defects": 1.7, "by_their_bonds_alone": 1.4, "in_the_pure_crystal": 2.2}, "3 THz": {"by_the_defects": 27, "by_their_bonds_alone": 14, "in_the_pure_crystal": 6.0}, "4 THz": {"by_the_defects": 230, "by_their_bonds_alone": 160, "in_the_pure_crystal": 5.8}, "6 THz": {"by_the_defects": 58, "by_their_bonds_alone": 58, "in_the_pure_crystal": 23}, "8 THz": {"by_the_defects": 100, "by_their_bonds_alone": 81, "in_the_pure_crystal": 35}, "12 THz": {"by_the_defects": 83, "by_their_bonds_alone": 90, "in_the_pure_crystal": 100}}}, "lowest_resonance": {"frequency_THz": 3.8}, "the_guest's_neighbours": [{"to": "1 C", "distance_Å": 1.44, "stretching_constant_eV_per_Å2": 26.0}, {"to": "1 Si", "distance_Å": 1.65, "stretching_constant_eV_per_Å2": 28.6}, {"to": "1 Si"}, {"to": "1 Si", "stretching_constant_eV_per_Å2": 1.0}, {"to": "1 C", "distance_Å": 2.35, "stretching_constant_eV_per_Å2": 7.0}, {"to": "1 Si", "distance_Å": 2.45, "stretching_constant_eV_per_Å2": 2.0}], "principal_stiffnesses_against_moving_that_atom_alone_eV_per_Å2": {"N": [5.3, 22.2, 58.4]}}}, "structure": {"host": {"cell_in_Å": {"r²SCAN": {"a": 3.076, "c": 10.071}, "HSE06": {"a": 3.069, "c": 10.048}, "PBEsol": {"a": 3.079, "c": 10.08}}, "sites_in_r²SCAN": [["Si", "2a", 0.0, 0.0, 0.0], ["Si", "2b", 0.3333, 0.6667, 0.25], ["C", "2a", 0.0, 0.0, 0.1874], ["C", "2b", 0.3333, 0.6667, 0.4381]], "starting_structure": "a calculated one from the Alexandria database"}, "the_guest's_place_in_r²SCAN_as_fractions_of_the_cell": [0.188, 0.187, 0.278], "nearby_atoms_in_r²SCAN_in_Å_from_the_guest_with_x_along_a_and_y_in_the_plane_of_a_and_b": [["N", 0.0, 0.0, 0.0], ["C", -0.35, -0.93, -1.06], ["Si", -0.25, 1.62, -0.09], ["Si", 1.24, -1.45, -0.28], ["Si", -0.25, -0.4, 1.93], ["C", -0.29, 1.52, 1.78], ["Si", -1.9, -1.53, -0.33], ["C", 1.3, -1.45, 1.63], ["C", 1.28, 2.27, -0.91], ["C", -1.84, -1.39, 1.55], ["Si", -0.3, -0.56, -2.84], ["C", 2.76, -0.5, -0.92], ["C", -1.82, 2.19, -0.9], ["Si", 2.75, 1.28, -0.27]]}, "notes": {"on all the methods": ["These values are for this defect alone, spread at random, with no clusters or precipitates. The higher concentrations may be far more than the crystal can dissolve.", "A charged defect comes with free carriers or with other defects that balance its charge, and their own scattering is left out, as is any heat that carriers conduct. For a shallow dopant, the free carriers can scatter more than the dopant does.", "The charge's pull on the ions is included only within the supercell. In 16 tests in r²SCAN, carrying it on to 11 Å by Coulomb's law typically raised the added resistivity by about 10% (from −4 to +21%), so it's probably a little low here, unless other charges screen that pull. The rates at the lowest frequencies typically rose by half, and at most nearly threefold, while some others fell. In 56 more tests it moved the lowest resonance by over 10% in about a tenth, and at most by a factor of two.", "Spin–orbit coupling is left out.", "In r²SCAN, the added resistivity at 1e20 per cm³ changes by 2.8% without the finest mesh of wavevectors, by relaxation times, and by 1.6% if the second neighbours' own force constants come from the strain alone.", "In the small supercell, one k-point leaves a force of up to 0.32 eV/Å in r²SCAN on the structure that was relaxed with several. So the defect feels its periodic images strongly there, and the other methods' differences from r²SCAN are less sure.", "The pure crystal's own force constants and scattering rates were calculated once beforehand, in 392 core-hours, which the runs below leave out.", "VASP prints its BRMIX warning once in a charged cell's first, rough run, since that starts from neutral atoms' density. That one is harmless."]}, "run_times": ["r²SCAN relaxation in VASP, 2 runs (73 to 257 atoms): 675 to 1,797 s each on 32 vCPUs (AMD EPYC, Intel Xeon).", "r²SCAN relaxation in VASP (73 atoms): 60 s on 16 vCPUs (AMD EPYC).", "r²SCAN force constants in VASP, 2 runs (73 atoms): 357 to 1,743 s each on 16 vCPUs (AMD EPYC).", "the change in the force constants, and the supercell's stability, 4 runs: 1 to 2 s each on 4 vCPUs (AMD EPYC, Intel Xeon).", "r²SCAN force constants in VASP, 10 runs (257 atoms): 1,548 to 3,406 s each on 32 vCPUs (AMD EPYC).", "the T-matrix, and the Boltzmann equation in phono3py, 3 runs: 240 to 367 s each on 16 vCPUs (AMD EPYC, Intel Xeon).", "the scattering's phase shifts, for any resonances, 3 runs: 72 to 73 s each on 16 vCPUs (AMD EPYC, Intel Xeon).", "HSE06 relaxation in VASP (73 atoms): 264 s on 16 vCPUs (AMD EPYC).", "HSE06 force constants in VASP, 2 runs (73 atoms): 1,776 to 1,799 s each on 16 vCPUs (AMD EPYC, Intel Xeon).", "PBEsol relaxation in VASP (73 atoms): 105 s on 16 vCPUs (AMD EPYC).", "PBEsol force constants in VASP (73 atoms): 797 s on 16 vCPUs (Intel Xeon)."]}